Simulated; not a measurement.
{"subject": "A step of wet etching: the Al–O bond of Al(OH)₂(H₂O)–OSi(OH)₃, attacked in water by HO₂⁻, keeping its O–O bond, with 3 further water molecules", "context": "The cluster is a free molecule that stands for one site of a silicate of Al, with no lattice to hold it. A metal starts with at most four neighbours here, fewer than it has in many solids, and so may react far more easily than its film. Its levels include its uptake of water, which is taken to be fast, so they aren't like for like with a nonmetal's. It can take up only the case's own few waters, which it shares with any second metal, so it may still have too few. The etchant is met in the SC-1 clean. Clusters and etchants are crossed systematically, so this needn't be a workable etch, and one step's rate isn't a film's etch rate.", "cluster_smiles": "O[Si](O)(O)[O:2][Al:1]([OH])([OH])<-[OH2]", "etchant_smiles": "[O-:3]O", "numbered_atoms": "1 is the centre, 2 leaves it, and 3 or an atom like it attacks. Protons on N, O, S and halogens are free to move, so the names are of the starting forms.", "total_charge": -1, "method": {"search": "A learned potential (OrbMol-v2), with a correction for the solvent that we fitted to DFT, searched at random for the complexes, intermediates and saddles, with protons passing directly or by way of the other molecules. It kept only paths on which the named etchant breaks the named bond, though a water may bind the centre too, and which leave the cluster's other bonds whole. So an attack by another of the molecules, on another bond or on a capping group may be faster. It also left out structures with a further bridge to a metal, which can be much lower. Most of that search ran on a quicker network that we taught to copy the potential, which then refined the lowest. A second search tried more of the waters on each metal, and other ways of sharing them and their protons, at the minima and saddles of the likelier paths, and a third did so again at those that then seemed to decide the barrier. DFT converged those that seemed clearly lower, and ωB97M-V chose among them. B3LYP-D4 binds each of a metal's ligands about 10 kJ/mol more weakly than ωB97M-V. That, and its liking for H₃O⁺, were then allowed for in choosing those forms, the paths and the side wells. All structures are closed shells, so no path by way of radicals, or of the solid's own electrons and holes, was searched.", "structures_and_vibrations": "B3LYP-D4 in PySCF, in a C-PCM continuum of water with SMD's radii (but at least 2 Å for metals), then converged the lowest candidates, followed each saddle downhill to both its ends by relaxations in short steps, and gave the vibrations, by differences of its forces. Its basis is def2-SVP on H to F, and def2-TZVP on heavier atoms without the main groups' f functions, with diffuse functions on N, chalcogens and halogens. Every structure, vibration and energy here is from DFT or beyond. ", "energies": "Final energies are single points by PySCF, in the def2-TZVPD basis with density fitting, in SMD's continuum of water at 25 °C, with SMD18's radii for Br and I and at least 2 Å for each metal. Elements past Kr have def2's scalar-relativistic core potentials, and there is no other relativity, no spin–orbit coupling and no counterpoise correction. The second continuum is C-PCM, with 1.2 times the van der Waals radii (1.32 Å for H, and at least 2.4 Å for metals) and no surface tensions. The values in a vacuum are on the same structures. There most ions with two or more negative charges don't bind their last electrons, which only the basis holds in. CCSD(T) is a composite estimate of its basis limit in a vacuum, with ωB97M-V's solvation energy added: Hartree–Fock in quadruple zeta, MP2's correlation extrapolated from triple and quadruple zeta (both by PySCF), and Psi4's DLPNO-CCSD(T) less its local MP2 in triple zeta, with its normal cut-offs, but for a tight one on pairs and looser ones on triples. The bases are jun-cc-pV(n+d)Z for H, B to F and Al to Cl, cc-pwCVnZ for the d block, and aug-cc-pwCVnZ less its highest diffuse shell for the heavier p block, with core potentials from Cu on. The d block's outer cores and the heavier p block's d shells are correlated, and other cores are frozen. On 14 small reactions of ours, the local approximation was 0.014 eV (0.6% of their mean size) from canonical CCSD(T) on average, and at most 0.04 eV (3%), and bound every complex a little too weakly.", "charges_and_bond_orders": "Charges, Wiberg's bond orders (both in intrinsic atomic orbitals) and frontier levels are ωB97M-V's in SMD. Atoms are numbered by their lines in that point's own structure, and angles are in degrees.", "free_energies": "A free energy adds to each method's energy the zero-point and thermal terms of a rigid rotor and harmonic oscillator, with Grimme's free-rotor entropy for soft modes, at 1 mol/L. Each state is the lowest arrangement that was found for it, with no symmetry number or entropy of conformers, so values are for one bond. Changes of conformer and of hydrogen bonds, the moves of protons away from an intermediate's centre or within the reactants' and products' complexes, and a metal's uptake of water are all taken to be fast.", "barriers_and_rates": "The barrier is the largest rise in free energy along the path, from the separate reactants, their complex, or any intermediate that is reached before that rise's top. B3LYP-D4, with estimated thermal terms, judges which minima off the path are so reached. But where such a minimum seemed deep enough to raise the barrier, and its way in lay within about 30 kJ/mol of that top, ωB97M-V at 25 °C settles it for all methods. Every method's barrier is along the path that is lowest by ωB97M-V, which needn't be its own lowest. Rates are Eyring's, with no tunnelling or recrossing. The continuum is that of pure water at 25 °C at every temperature, which is a rough stand-in for a hot or concentrated bath, and its own entropy is counted in the energy. Bringing molecules together costs a gas's entropy here, so a barrier from the separate reactants probably grows too fast with temperature, by roughly 15 kJ/mol in 100 K, and these rates give no reliable activation energy."}, "known_errors": "These calculations missed their check against measurements, in every method. On 31 measured rates of molecules in water, ωB97M-V's barriers are 13 kJ/mol (17%) off on average, which is over a hundredfold in rate. It orders 49 of 53 clearly different pairs of molecules' rates rightly, but its differences are about as far off as the measured ones are large. Against 19 etch rates of Si, Ge and their compounds, each taken as one site's barrier, it's 27 kJ/mol (30%) off, and orders only 16 of 21 clear pairs rightly, so it doesn't predict selectivities. Its 22 activation energies are 30 kJ/mol (51%) too low on average. No molecule tested an oxidation, fluoride's attack on Si, or any bond of Si or Ge but Si–O, and nothing tested HfO₂, ZrO₂, a low-k film or any III–V compound but AlN. For metals, ωB97M-V's barriers are 15 kJ/mol (29%) too low on average for eight exchanges on dissolved Al and Ga. Against nine etch rates of metals' oxides they are 44 (54%) too low, and order only 8 of 14 clear pairs rightly. In our own tests, three new searches in place of the one, with an earlier and less thorough way of following them up, moved 102 barriers by 4 kJ/mol (6%) on average, 13 of them by over 10, and by at most 26. Converging and vibrating the structures again in a triple-zeta basis on every atom moved 21 smaller cases' barriers by 1.2 kJ/mol (1.4%) on average, and by at most 4. The forces leave out the grid's response. Adding it, on a finer grid, moved 34 structures' free energies by 0.3 kJ/mol on average (0.4% of a typical barrier), and by at most 3.", "separate_reactants": {"about": "The zero of every level is the cluster alone at 1 mol/L, and the etchant together with its waters at 1 mol/L, each in the continuum. Its metal has taken up no more water there, so the other levels include any that it then binds. The etchant's waters are arranged as in a further search, for forms with fewer hydrogen bonds, whose softer vibrations lower the free energy. ", "cluster": {"centre": "Al2", "centre's_charge": 1.58, "centre's_neighbours": [{"atoms": "Al2–O5", "group": "O(Si), which leaves", "length_ang": 1.746, "bond_order": 0.56, "charge": -1.08, "hydrogen_bonds_accepted": 0}, {"atoms": "Al2–O1", "group": "OH", "length_ang": 1.735, "bond_order": 0.66, "charge": -0.99, "hydrogen_bonds_accepted": 0, "angle_from_the_leaving_atom": 117}, {"atoms": "Al2–O3", "group": "OH", "length_ang": 1.735, "bond_order": 0.66, "charge": -0.99, "hydrogen_bonds_accepted": 0, "angle_from_the_leaving_atom": 111}, {"atoms": "Al2–O4", "group": "OH₂", "length_ang": 1.889, "bond_order": 0.37, "charge": -0.72, "hydrogen_bonds_accepted": 0, "angle_from_the_leaving_atom": 98}], "highest_filled_eV": -10.998, "lowest_empty_eV": 0.437}, "etchant_with_its_waters": {"molecules": "HO₂⁻ + 3 H₂O", "highest_filled_eV": -8.871, "imaginary_modes_counted_as_real_per_cm": ["54i"]}}, "mechanism": "binding first: the metal takes a new group, beside its waters or in place of one, and the bond breaks afterwards", "lowest_path_found": [{"point": "the reactants' complex", "molecules": "AlSiH₆O₇⁻ + H₂O₂ + 3 H₂O", "free_energy_at_25_C_kJ_per_mol": {"ωB97M-V": -55.5, "PBE0-D3(BJ)": -60.6, "r²SCAN-D4": -64.1, "LC-ωPBE-D3(BJ)": -50.1, "ωB97M-V in C-PCM": -71.4}, "energy_without_thermal_terms_by_ωB97M-V_kJ_per_mol": -152.7, "centre": "Al6", "centre's_charge": 1.52, "centre's_neighbours": [{"atoms": "Al6–O5", "group": "O(Si), which leaves", "length_ang": 1.752, "bond_order": 0.57, "charge": -1.07, "hydrogen_bonds_accepted": 0}, {"atoms": "Al6–O7", "group": "OH", "length_ang": 1.78, "bond_order": 0.54, "charge": -0.91, "hydrogen_bonds_accepted": 2, "angle_from_the_leaving_atom": 110}, {"atoms": "Al6–O8", "group": "OH", "length_ang": 1.752, "bond_order": 0.65, "charge": -0.99, "hydrogen_bonds_accepted": 0, "angle_from_the_leaving_atom": 113}, {"atoms": "Al6–O9", "group": "OH", "length_ang": 1.783, "bond_order": 0.54, "charge": -0.91, "hydrogen_bonds_accepted": 2, "angle_from_the_leaving_atom": 105}]}, {"point": "saddle 1", "what": "Between the two ends of its descents, Al6–O10 forms, H21 moves from O13 to O9 and H26 moves from O10 to O13.", "unstable_mode_per_cm": "317i", "that_mode_mostly_changes": ["O13–H26", "O10–H26"], "free_energy_at_25_C_kJ_per_mol": {"ωB97M-V": 6.0, "PBE0-D3(BJ)": -0.4, "r²SCAN-D4": -13.0, "LC-ωPBE-D3(BJ)": 8.3, "ωB97M-V in C-PCM": -13.2}, "energy_without_thermal_terms_by_ωB97M-V_kJ_per_mol": -82.3, "centre": "Al6", "centre's_charge": 1.47, "centre's_neighbours": [{"atoms": "Al6–O5", "group": "O(Si), which leaves", "length_ang": 1.781, "bond_order": 0.52, "charge": -1.06, "hydrogen_bonds_accepted": 1}, {"atoms": "Al6–O7", "group": "OH", "length_ang": 1.764, "bond_order": 0.64, "charge": -0.99, "hydrogen_bonds_accepted": 0, "angle_from_the_leaving_atom": 124}, {"atoms": "Al6–O8", "group": "OH", "length_ang": 1.81, "bond_order": 0.52, "charge": -0.93, "hydrogen_bonds_accepted": 1, "angle_from_the_leaving_atom": 99}, {"atoms": "Al6–O9", "group": "OH₂", "length_ang": 1.873, "bond_order": 0.41, "charge": -0.76, "hydrogen_bonds_accepted": 0, "angle_from_the_leaving_atom": 110}, {"atoms": "Al6–O10", "group": "OH(O)", "length_ang": 2.222, "bond_order": 0.26, "charge": -0.45, "hydrogen_bonds_accepted": 0, "angle_from_the_leaving_atom": 83}], "other_changing_bonds": [{"atoms": "O9–H21", "length_ang": 1.026, "bond_order": 0.65}, {"atoms": "O10–H26", "length_ang": 1.131, "bond_order": 0.5}, {"atoms": "O13–H21", "length_ang": 1.552, "bond_order": 0.19}, {"atoms": "O13–H26", "length_ang": 1.302, "bond_order": 0.35}]}, {"point": "intermediate 1", "what": "an intermediate with the bond whole, and a new group other than water on the metal", "molecules": "AlSiH₆O₈⁻ + 4 H₂O", "free_energy_at_25_C_kJ_per_mol": {"ωB97M-V": -48.4, "PBE0-D3(BJ)": -52.8, "r²SCAN-D4": -56.3, "LC-ωPBE-D3(BJ)": -40.8, "ωB97M-V in C-PCM": -68.3}, "energy_without_thermal_terms_by_ωB97M-V_kJ_per_mol": -141.2, "centre": "Al6", "centre's_charge": 1.51, "centre's_neighbours": [{"atoms": "Al6–O5", "group": "O(Si), which leaves", "length_ang": 1.748, "bond_order": 0.57, "charge": -1.07, "hydrogen_bonds_accepted": 0}, {"atoms": "Al6–O7", "group": "OH", "length_ang": 1.75, "bond_order": 0.64, "charge": -0.99, "hydrogen_bonds_accepted": 0, "angle_from_the_leaving_atom": 113}, {"atoms": "Al6–O8", "group": "OH", "length_ang": 1.759, "bond_order": 0.58, "charge": -0.95, "hydrogen_bonds_accepted": 1, "angle_from_the_leaving_atom": 109}, {"atoms": "Al6–O10", "group": "O(O)", "length_ang": 1.817, "bond_order": 0.48, "charge": -0.58, "hydrogen_bonds_accepted": 1, "angle_from_the_leaving_atom": 107}]}, {"point": "saddle 2", "what": "Between the two ends of its descents, H27 moves from O14 to O5 and H28 moves from O7 to O14.", "unstable_mode_per_cm": "327i", "that_mode_mostly_changes": ["O5–H27", "O14–H27"], "free_energy_at_25_C_kJ_per_mol": {"ωB97M-V": 15.1, "PBE0-D3(BJ)": 7.5, "r²SCAN-D4": -8.1, "LC-ωPBE-D3(BJ)": 17.2, "ωB97M-V in C-PCM": -2.7}, "energy_without_thermal_terms_by_ωB97M-V_kJ_per_mol": -74.5, "centre": "Al6", "centre's_charge": 1.44, "centre's_neighbours": [{"atoms": "Al6–O5", "group": "O(Si), which leaves", "length_ang": 1.951, "bond_order": 0.37, "charge": -0.98, "hydrogen_bonds_accepted": 1}, {"atoms": "Al6–O7", "group": "OH", "length_ang": 1.818, "bond_order": 0.53, "charge": -0.93, "hydrogen_bonds_accepted": 1, "angle_from_the_leaving_atom": 88}, {"atoms": "Al6–O8", "group": "OH", "length_ang": 1.802, "bond_order": 0.56, "charge": -0.93, "hydrogen_bonds_accepted": 1, "angle_from_the_leaving_atom": 89}, {"atoms": "Al6–O9", "group": "OH", "length_ang": 1.86, "bond_order": 0.49, "charge": -0.96, "hydrogen_bonds_accepted": 1, "angle_from_the_leaving_atom": 172}, {"atoms": "Al6–O10", "group": "O(O)", "length_ang": 1.887, "bond_order": 0.44, "charge": -0.53, "hydrogen_bonds_accepted": 2, "angle_from_the_leaving_atom": 83}], "other_changing_bonds": [{"atoms": "O5–H27", "length_ang": 1.323, "bond_order": 0.31}, {"atoms": "O7–H28", "length_ang": 1.562, "bond_order": 0.17}, {"atoms": "O14–H27", "length_ang": 1.122, "bond_order": 0.51}, {"atoms": "O14–H28", "length_ang": 1.03, "bond_order": 0.65}]}, {"point": "intermediate 2", "what": "an intermediate with the bond whole, and a new group other than water on the metal", "molecules": "AlSiH₈O₉⁻ + 3 H₂O", "free_energy_at_25_C_kJ_per_mol": {"ωB97M-V": -4.9, "PBE0-D3(BJ)": -6.5, "r²SCAN-D4": -18.3, "LC-ωPBE-D3(BJ)": 1.0, "ωB97M-V in C-PCM": -24.4}, "energy_without_thermal_terms_by_ωB97M-V_kJ_per_mol": -98.1, "centre": "Al6", "centre's_charge": 1.46, "centre's_neighbours": [{"atoms": "Al6–O5", "group": "OH(Si), which leaves", "length_ang": 2.088, "bond_order": 0.28, "charge": -0.86, "hydrogen_bonds_accepted": 0}, {"atoms": "Al6–O7", "group": "OH", "length_ang": 1.789, "bond_order": 0.57, "charge": -0.95, "hydrogen_bonds_accepted": 1, "angle_from_the_leaving_atom": 84}, {"atoms": "Al6–O8", "group": "OH", "length_ang": 1.792, "bond_order": 0.56, "charge": -0.93, "hydrogen_bonds_accepted": 1, "angle_from_the_leaving_atom": 85}, {"atoms": "Al6–O9", "group": "OH", "length_ang": 1.835, "bond_order": 0.51, "charge": -0.96, "hydrogen_bonds_accepted": 1, "angle_from_the_leaving_atom": 173}, {"atoms": "Al6–O10", "group": "O(O)", "length_ang": 1.867, "bond_order": 0.45, "charge": -0.54, "hydrogen_bonds_accepted": 2, "angle_from_the_leaving_atom": 81}]}, {"point": "saddle 3", "what": "Between the two ends of its descents, Al6–O5 breaks.", "unstable_mode_per_cm": "64i", "that_mode_mostly_changes": ["O5–Al6"], "free_energy_at_25_C_kJ_per_mol": {"ωB97M-V": -1.2, "PBE0-D3(BJ)": -2.2, "r²SCAN-D4": -10.1, "LC-ωPBE-D3(BJ)": 6.5, "ωB97M-V in C-PCM": -20.0}, "energy_without_thermal_terms_by_ωB97M-V_kJ_per_mol": -90.1, "centre": "Al6", "centre's_charge": 1.49, "centre's_neighbours": [{"atoms": "Al6–O5", "group": "OH(Si), which leaves", "length_ang": 2.648, "bond_order": 0.13, "charge": -0.89, "hydrogen_bonds_accepted": 0}, {"atoms": "Al6–O7", "group": "OH", "length_ang": 1.767, "bond_order": 0.59, "charge": -0.94, "hydrogen_bonds_accepted": 1, "angle_from_the_leaving_atom": 78}, {"atoms": "Al6–O8", "group": "OH", "length_ang": 1.767, "bond_order": 0.58, "charge": -0.93, "hydrogen_bonds_accepted": 1, "angle_from_the_leaving_atom": 79}, {"atoms": "Al6–O9", "group": "OH", "length_ang": 1.789, "bond_order": 0.56, "charge": -0.97, "hydrogen_bonds_accepted": 1, "angle_from_the_leaving_atom": 170}, {"atoms": "Al6–O10", "group": "O(O)", "length_ang": 1.839, "bond_order": 0.47, "charge": -0.55, "hydrogen_bonds_accepted": 2, "angle_from_the_leaving_atom": 74}]}, {"point": "the products' complex", "molecules": "AlH₄O₅⁻ + SiH₄O₄ + 3 H₂O", "free_energy_at_25_C_kJ_per_mol": {"ωB97M-V": -25.9, "PBE0-D3(BJ)": -31.5, "r²SCAN-D4": -35.5, "LC-ωPBE-D3(BJ)": -20.4, "ωB97M-V in C-PCM": -41.6}, "energy_without_thermal_terms_by_ωB97M-V_kJ_per_mol": -114.5, "centre": "Al6", "centre's_charge": 1.53, "centre's_neighbours": [{"atoms": "Al6–O5", "group": "OH(Si), which leaves", "length_ang": 4.06, "bond_order": 0, "charge": -0.92, "hydrogen_bonds_accepted": 1}, {"atoms": "Al6–O7", "group": "OH", "length_ang": 1.75, "bond_order": 0.64, "charge": -0.99, "hydrogen_bonds_accepted": 0}, {"atoms": "Al6–O8", "group": "OH", "length_ang": 1.763, "bond_order": 0.59, "charge": -0.94, "hydrogen_bonds_accepted": 1}, {"atoms": "Al6–O9", "group": "OH", "length_ang": 1.775, "bond_order": 0.54, "charge": -0.9, "hydrogen_bonds_accepted": 2}, {"atoms": "Al6–O10", "group": "O(O)", "length_ang": 1.803, "bond_order": 0.51, "charge": -0.58, "hydrogen_bonds_accepted": 1}]}], "barrier": {"at_25_C_kJ_per_mol": {"ωB97M-V": 70.6, "PBE0-D3(BJ)": 68.1, "r²SCAN-D4": 55.9, "LC-ωPBE-D3(BJ)": 67.3, "ωB97M-V in C-PCM": 68.7}, "range_over_the_methods_kJ_per_mol": 14.7, "that_range_as_percent_of_ωB97M-V's_barrier": 21, "by_ωB97M-V_it_runs": "from the reactants' complex to saddle 2", "its_parts_by_ωB97M-V_kJ_per_mol": {"energy_in_a_vacuum": 90.2, "the_continuum": -12.1, "zero_point_energy": -11.8, "thermal_enthalpy": -3.8, "minus_T_times_entropy": 8.0}, "the_same_rise_by_the_structures'_B3LYP-D4_kJ_per_mol": 68.2}, "rates": [{"celsius": 25, "barrier_by_ωB97M-V_kJ_per_mol": 70.6, "log10_of_the_rate_per_second_with_1_mol_per_L_of_etchant": {"ωB97M-V": 0.4, "PBE0-D3(BJ)": 0.9, "r²SCAN-D4": 3.0, "LC-ωPBE-D3(BJ)": 1.0, "ωB97M-V in C-PCM": 0.8}}, {"celsius": 80, "barrier_by_ωB97M-V_kJ_per_mol": 72.0, "log10_of_the_rate_per_second_with_1_mol_per_L_of_etchant": {"ωB97M-V": 2.2, "PBE0-D3(BJ)": 2.6, "r²SCAN-D4": 4.4, "LC-ωPBE-D3(BJ)": 2.7, "ωB97M-V in C-PCM": 2.5}}], "net_reaction": {"about": "That bond's reaction with the neutral reagent, between separate molecules in the continuum with no explicit water, each at 1 mol/L but for water, which is pure. Against eight measured equilibria, ωB97M-V's net reactions are 28 kJ/mol (109%) too favourable for the four in which HF replaces a borate's OH, and 6 (47%) off on average for the rest.", "smiles": "OO + [OH][Al]([OH])(<-[OH2])[O][Si](O)(O)O >> O[O][Al]([OH])([OH])<-[OH2] + O[Si](O)(O)O", "free_energy_at_25_C_kJ_per_mol": {"ωB97M-V": 30.7, "PBE0-D3(BJ)": 34.4, "r²SCAN-D4": 30.9, "LC-ωPBE-D3(BJ)": 34.5, "CCSD(T)": 31.0, "ωB97M-V in C-PCM": 38.5}, "energy_without_thermal_terms_by_ωB97M-V_kJ_per_mol": 42.8}, "other_saddles_or_held_points": {"about": "These are the structures' own B3LYP-D4 energies, with no thermal terms, above the reactants' complex. None is on the paths above.", "list": [{"between": ["intermediate 1", "an intermediate with the bond whole, and a new group other than water on the metal"], "is_a_saddle": true, "energy_kJ_per_mol": 64.8, "changing_bonds_ang": ["O–H 1.55", "O–H 1.31", "O–H 1.12", "O–H 1.08", "O–H 1.03", "O–H 1.39"]}, {"between": ["the reactants' complex", "an intermediate with the bond whole, and a new group other than water on the metal"], "is_a_saddle": true, "energy_kJ_per_mol": 65.6, "changing_bonds_ang": ["Al–O 2.53"]}, {"between": ["intermediate 2", "an intermediate with the bond whole, and a new group other than water on the metal"], "is_a_saddle": true, "energy_kJ_per_mol": 80.0, "changing_bonds_ang": ["O–H 1.36", "O–H 1.58", "O–H 1.10", "O–H 1.02"]}, {"between": ["the reactants' complex", "intermediate 2"], "is_a_saddle": true, "energy_kJ_per_mol": 89.2, "changing_bonds_ang": ["O–H 1.48", "O–H 1.46", "O–H 1.05", "O–H 1.23", "O–H 1.19", "O–H 1.05"]}]}, "starts_in_the_search": 9997, "series": ["M(OH)₂(H₂O)–OSi(OH)₃, in which what changes is the element M", "Al(OH)₂(H₂O)–OSi(OH)₃ with each etchant"], "structures_ang": {"the separate cluster": ["O 0.134 1.216 2.750", "Al 0.740 0.417 1.334", "O 2.472 0.324 1.316", "O 0.028 -1.332 1.302", "O 0.112 0.955 -0.204", "Si -0.574 0.390 -1.535", "O 0.335 0.539 -2.889", "O -0.872 -1.205 -1.175", "O -1.940 1.174 -1.977", "H -0.822 1.285 2.871", "H 2.945 0.291 2.158", "H -0.344 -1.583 0.410", "H 0.518 -2.089 1.665", "H 1.223 0.153 -2.888", "H -1.303 -1.795 -1.811", "H -2.653 1.261 -1.327"], "the reactants' complex": ["O -2.196 -0.169 0.409", "Si -1.639 -1.532 -0.330", "O -2.021 -1.438 -1.921", "O -2.511 -2.775 0.314", "O -0.062 -1.716 -0.099", "Al 1.468 -0.877 0.058", "O 1.575 -0.110 1.661", "O 2.850 -1.944 -0.092", "O 1.407 0.404 -1.180", "O 0.069 2.877 1.792", "O 1.479 2.571 1.727", "O -0.061 -0.230 -3.351", "O -0.906 0.375 2.720", "O -0.707 2.066 -0.627", "H -1.803 0.020 1.306", "H -1.349 -0.989 -2.499", "H -2.316 -3.670 -0.001", "H 2.223 -0.461 2.287", "H 2.920 -2.480 -0.893", "H 2.217 0.909 -1.339", "H -0.782 1.340 2.610", "H 1.508 1.568 1.728", "H 0.536 0.042 -2.602", "H -0.366 0.600 -3.746", "H -0.247 2.664 0.862", "H -0.022 0.038 2.432", "H 0.091 1.534 -0.876", "H -1.355 1.383 -0.352"], "saddle 1": ["O -1.453 0.090 -2.480", "Si 0.122 -0.139 -2.078", "O 0.983 0.089 -3.471", "O 0.370 -1.699 -1.658", "O 0.620 0.876 -0.926", "Al 0.513 1.160 0.828", "O 1.297 2.508 1.653", "O -1.178 1.802 0.893", "O 0.164 -0.451 1.718", "O 2.540 0.251 0.826", "O 3.240 0.679 -0.363", "O -2.994 0.382 -0.265", "O 1.778 -2.017 0.543", "O -2.327 -1.355 1.719", "H -2.093 0.183 -1.729", "H 0.876 0.940 -3.922", "H 0.940 -1.897 -0.855", "H -2.718 -0.839 0.970", "H -1.451 2.207 1.727", "H -0.789 -0.770 1.748", "H 0.733 -1.238 1.385", "H 2.474 0.875 -0.954", "H -3.847 0.837 -0.326", "H -2.353 1.019 0.204", "H 2.294 -2.753 0.900", "H 2.346 -0.853 0.671", "H 2.242 2.391 1.816", "H -2.330 -2.279 1.425"], "intermediate 1": ["O -0.380 -3.387 -1.675", "Si -0.195 -1.803 -1.270", "O 1.321 -1.609 -0.635", "O -0.349 -0.921 -2.642", "O -1.311 -1.461 -0.173", "Al -1.570 -0.811 1.430", "O -2.495 -1.882 2.460", "O -2.382 0.743 1.288", "O -0.787 2.582 0.070", "O 0.063 -0.427 2.128", "O 0.895 -1.625 2.089", "O 1.502 1.676 1.411", "O 0.101 1.723 -2.309", "O 2.415 0.798 -1.027", "H 0.227 -3.758 -2.332", "H 1.779 -0.736 -0.809", "H -0.232 0.061 -2.573", "H -2.170 -2.783 2.584", "H -2.796 1.114 2.078", "H -1.420 1.941 0.487", "H -0.308 2.084 -1.471", "H 1.184 -1.649 1.141", "H 1.968 2.055 2.170", "H 0.046 2.436 0.570", "H 1.001 0.879 1.751", "H -0.063 2.379 -3.002", "H 2.222 1.172 -0.135", "H 1.735 1.210 -1.604"], "saddle 2": ["O 3.136 -0.892 -1.781", "Si 2.293 -0.531 -0.411", "O 2.551 -1.659 0.751", "O 2.927 0.924 -0.009", "O 0.692 -0.462 -0.680", "Al -0.906 -0.964 0.319", "O -1.719 -1.268 -1.279", "O 0.057 -2.246 1.141", "O -2.467 -1.204 1.302", "O -0.865 0.848 0.840", "O -1.960 1.250 1.718", "O 1.291 2.059 1.814", "O -1.079 2.525 -1.245", "O -0.430 0.395 -2.641", "H 3.024 -1.780 -2.150", "H 1.664 -2.030 1.051", "H 2.417 1.407 0.693", "H -2.670 -1.428 -1.216", "H -0.356 -2.717 1.876", "H -2.408 -1.762 2.089", "H -2.001 2.818 -1.291", "H -2.430 0.364 1.777", "H -0.733 1.292 -2.296", "H 0.464 1.594 1.499", "H 1.452 1.716 2.706", "H -1.025 1.943 -0.434", "H 0.248 0.062 -1.811", "H -1.168 -0.253 -2.330"], "intermediate 2": ["O 3.136 -0.875 -1.761", "Si 2.280 -0.436 -0.436", "O 2.487 -1.428 0.832", "O 2.777 1.089 -0.171", "O 0.646 -0.500 -0.747", "Al -1.029 -1.078 0.356", "O -1.760 -1.393 -1.246", "O 0.078 -2.266 1.116", "O -2.527 -1.359 1.377", "O -0.940 0.716 0.863", "O -1.998 1.114 1.786", "O 1.158 2.161 1.663", "O -1.206 2.523 -1.138", "O -0.610 0.423 -2.845", "H 3.076 -1.793 -2.064", "H 1.612 -1.872 1.087", "H 2.264 1.571 0.535", "H -2.693 -1.639 -1.204", "H -0.255 -2.730 1.895", "H -2.439 -1.938 2.145", "H -0.472 3.148 -1.039", "H -2.470 0.235 1.872", "H -0.858 1.271 -2.407", "H 0.363 1.606 1.428", "H 1.397 1.900 2.565", "H -1.094 1.879 -0.389", "H 0.322 -0.094 -1.613", "H -1.246 -0.235 -2.459"], "saddle 3": ["O 3.457 -0.644 -1.822", "Si 2.482 -0.497 -0.509", "O 2.470 -1.890 0.335", "O 3.129 0.780 0.273", "O 0.904 -0.223 -0.883", "Al -1.185 -0.863 0.614", "O -1.793 -1.163 -1.018", "O 0.029 -2.000 1.210", "O -2.563 -0.999 1.746", "O -0.805 0.899 0.982", "O -1.860 1.533 1.764", "O 1.467 1.575 2.224", "O -0.187 2.212 -1.335", "O -2.089 0.830 -2.800", "H 3.336 -1.419 -2.390", "H 1.566 -2.052 0.752", "H 2.585 1.119 1.036", "H -2.629 -1.650 -1.042", "H -0.169 -2.419 2.059", "H -3.426 -1.240 1.385", "H -0.506 1.936 -0.443", "H -2.413 0.742 1.999", "H -1.981 0.063 -2.171", "H 0.604 1.299 1.809", "H 1.560 1.019 3.012", "H -0.880 1.861 -1.943", "H 0.645 0.681 -1.197", "H -1.748 0.510 -3.648"], "the products' complex": ["O 1.329 -0.261 3.159", "Si 0.353 0.859 2.498", "O 1.072 1.786 1.364", "O -0.051 1.793 3.789", "O -0.950 0.102 1.834", "Al 0.658 -0.244 -1.878", "O 2.234 -0.214 -2.637", "O -0.710 -0.623 -2.923", "O 0.361 1.350 -1.156", "O 0.804 -1.451 -0.546", "O -0.475 -1.877 -0.004", "O 2.544 -1.875 1.411", "O -2.165 1.445 -0.100", "O -3.179 -0.455 -1.845", "H 1.816 -0.873 2.540", "H 0.847 1.622 0.403", "H -0.562 2.598 3.623", "H 2.511 -0.989 -3.143", "H -0.640 -1.413 -3.477", "H -1.293 1.523 -0.560", "H 0.555 2.124 -1.705", "H -0.638 -1.213 0.713", "H 3.410 -1.533 1.143", "H 1.948 -1.728 0.623", "H -1.500 0.624 1.175", "H -2.647 0.784 -0.651", "H -2.279 -0.569 -2.259", "H -3.351 -1.294 -1.391"]}, "run_times": ["search by a learned potential (OrbMol-v2) plus a model of solvation (28 atoms): 966 s on 32 vCPUs (AMD EPYC).", "convergence of saddles, with the descents to their ends, by B3LYP-D4 in C-PCM water, in PySCF, 7 runs (28 atoms): 458 to 1,079 s each on 16 vCPUs (AMD EPYC, Intel Xeon).", "relaxation of the lowest candidates by B3LYP-D4 in C-PCM water, in PySCF, 4 runs (28 atoms): 352 to 509 s each on 16 vCPUs (AMD EPYC).", "search by a learned potential (OrbMol-v2) plus a model of solvation, 6 runs (11 to 28 atoms): 79 to 2,490 s each on 16 vCPUs (AMD EPYC, Intel Xeon).", "vibrations by B3LYP-D4 in C-PCM water, in PySCF, 7 runs (28 atoms): 584 to 759 s each on 32 vCPUs (AMD EPYC).", "def2-TZVPD single points in PySCF, in four functionals in SMD water, and in ωB97M-V also in C-PCM and a vacuum, 10 runs (28 atoms): 691 to 1,057 s each on 8 vCPUs (AMD EPYC, Intel Xeon).", "relaxation of the lowest candidates by B3LYP-D4 in C-PCM water, in PySCF (16 atoms): 190 s on 8 vCPUs (AMD EPYC).", "vibrations by B3LYP-D4 in C-PCM water, in PySCF (16 atoms): 237 s on 16 vCPUs (AMD EPYC).", "relaxation of the lowest candidates by B3LYP-D4 in C-PCM water, in PySCF, 5 runs (4 to 12 atoms): 19 to 139 s each on 4 vCPUs (AMD EPYC).", "vibrations by B3LYP-D4 in C-PCM water, in PySCF, 5 runs (4 to 12 atoms): 13 to 170 s each on 4 vCPUs (AMD EPYC).", "search by a learned potential (OrbMol-v2) plus a model of solvation, with no result as it stopped with an error: 42 s on 16 vCPUs (Intel Xeon).", "def2-TZVPD single points in PySCF, in four functionals in SMD water, and in ωB97M-V also in C-PCM and a vacuum, 6 runs (4 to 16 atoms): 22 to 324 s each on 4 vCPUs (AMD EPYC, Intel Xeon).", "search by a learned potential (OrbMol-v2) plus a model of solvation, 2 runs (4 to 9 atoms): 60 to 208 s each on 4 vCPUs (AMD EPYC)."]}